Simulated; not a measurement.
{"material": "Ir(111) on Al-ended Ti₂AlC(0001) (211 MAX structure)", "family": "metal films on ceramics with which they would react", "design": {"metal": "Ir(111)", "substrate": "Ti2AlC(0001):Al"}, "interface": "Ir(111) on Al-ended Ti₂AlC(0001) (211 MAX structure)", "metal_structure": "fcc", "model": "A clean film on a clean face, at 0 K. It is strained to a common cell with at least six of its atoms to a layer, and never to a smaller one or a multiple of that, even where the two lattices match, so it usually meets the face at many different sites. The work of adhesion is the work to part them, or twice the metal's surface energy if that is less. The contact angle follows from it by the Young–Dupré equation.", "method": "r²SCAN+rVV10 with PAW at 450 eV, in the DFT code. The learned potential PET-MAD searched for the face's reconstruction and the film's placing, and DFT relaxed the lowest that it found, with the ceramic's lower half held and the film's outer layers rigid. There is no dipole correction. Each material's crystal and surface energy, and an insulator's band edges, were calculated once beforehand, and aren't among this design's timed runs.", "check_against_measurements": {"summary": "This method failed its check. On 45 pairs that would react, changes in the work of adhesion were 1.3 J/m² from those of liquid drops, mostly read at second hand, where 0.45 was allowed and predicting none gives 0.94. Under half of the large changes had the right sign. The drops' works were divided by 0.78, for temperature. A real drop lies on the products of its reaction, while this film lies on the unreacted crystal. The angle was not scored, and the height and any barrier are unchecked.", "properties": {}}, "warnings": ["This face's ending names its highest atoms, or an ionic crystal's highest cation, which needn't make up its whole outer plane."], "work_of_adhesion_J_per_m2": 4.69, "work_to_part_J_per_m2": 4.69, "work_to_part_before_sides_relax_J_per_m2": 5.09, "work_to_part_by_PET_MAD_J_per_m2": 4.39, "given_back_as_sides_relax_J_per_m2": {"film": 0.11, "ceramic": 0.3}, "contact_angle_degrees": 52, "metal_surface_energy_J_per_m2": 2.91, "ceramic_surface_energy_mean_of_both_faces_J_per_m2": 2.33, "first_layer_above_highest_ceramic_atom_angstrom": 1.96, "first_layer_to_nearest_ceramic_atom": {"Ir–Al": {"least_angstrom": 2.49, "mean_angstrom": 2.51, "film_atoms": 9, "film_atoms_near_the_least": 9, "near_means_within_angstrom": 0.35}, "Ir–Ti": {"least_angstrom": 4.37, "mean_angstrom": 4.51, "film_atoms": 9, "film_atoms_near_the_least": 9, "near_means_within_angstrom": 0.35}, "Ir–C": {"least_angstrom": 5.56, "mean_angstrom": 5.64, "film_atoms": 9, "film_atoms_near_the_least": 9, "near_means_within_angstrom": 0.35}}, "in_the_top_angstrom_of_a_cell_of_the_bare_face": "1 Al", "area_angstrom2": 56.4, "film_principal_strains": [-0.0081, -0.0081], "angle_as_laid_between_film_shortest_in_plane_bond_and_face_shortest_repeat_degrees": 19.1, "k_mesh": [4, 4, 1], "crystals": ["Ti₂AlC is indexed in P63/mmc, with a = 3.049 Å, c = 13.687 Å, as DFT relaxed it. It started from the Materials Project's entry mp-12990, which PET-MAD relaxed first."], "structure_relaxed_by_PET_MAD": {"cell_angstrom": [[-1.525, 7.923, 0.0], [-7.624, 2.641, 0.0], [0.0, 0.0, 31.22]], "elements": ["Al", "Al", "Al", "Al", "Al", "Al", "Al", "Ti", "Ti", "Ti", "Ti", "Ti", "Ti", "Ti", "C", "C", "C", "C", "C", "C", "C", "Ti", "Ti", "Ti", "Ti", "Ti", "Ti", "Ti", "Al", "Al", "Al", "Al", "Al", "Al", "Al", "Ti", "Ti", "Ti", "Ti", "Ti", "Ti", "Ti", "C", "C", "C", "C", "C", "C", "C", "Ti", "Ti", "Ti", "Ti", "Ti", "Ti", "Ti", "Ir", "Ir", "Ir", "Ir", "Ir", "Ir", "Ir", "Ir", "Ir", "Ir", "Ir", "Ir", "Ir", "Ir", "Ir", "Ir", "Ir", "Ir", "Ir", "Ir", "Ir", "Ir", "Ir", "Ir", "Ir", "Ir", "Ir", "Ir", "Ir", "Ir", "Ir", "Ir", "Ir", "Ir", "Ir", "Ir"], "positions_angstrom": [[-3.4, 3.6, 16.965], [-8.323, 5.807, 16.936], [-0.852, 0.443, 16.937], [-6.046, 4.315, 16.938], [-1.398, 5.814, 16.965], [-6.088, 8.804, 17.071], [-4.325, 6.437, 16.967], [-1.562, 4.381, 14.589], [-6.109, 7.03, 14.684], [-7.621, 4.4, 14.599], [-4.569, 4.445, 14.589], [-7.627, 9.7, 14.683], [-3.032, 1.756, 14.683], [-3.012, 7.018, 14.588], [-7.618, 7.928, 13.521], [-4.58, 7.921, 13.521], [-6.101, 5.297, 13.469], [-3.047, 5.28, 13.438], [-4.568, 2.632, 13.52], [-1.535, 2.627, 13.469], [0.019, -0.006, 13.468], [-3.059, 3.503, 12.325], [-7.625, 6.171, 12.337], [-1.532, 0.872, 12.336], [-6.087, 3.516, 12.337], [-1.503, 6.158, 12.325], [-6.098, 8.801, 12.366], [-4.582, 6.178, 12.325], [-1.525, 4.401, 10.059], [-6.099, 7.042, 10.059], [-7.624, 4.401, 10.059], [-4.574, 4.401, 10.059], [-7.624, 9.683, 10.059], [-3.049, 1.761, 10.059], [-3.049, 7.042, 10.059], [-3.05, 3.52, 7.792], [-7.624, 6.161, 7.792], [-1.525, 0.88, 7.792], [-6.1, 3.52, 7.792], [-1.525, 6.161, 7.792], [-6.1, 8.802, 7.792], [-4.575, 6.161, 7.792], [-7.624, 7.922, 6.618], [-4.575, 7.922, 6.618], [-6.099, 5.281, 6.618], [-3.05, 5.281, 6.618], [-4.575, 2.641, 6.618], [-1.525, 2.641, 6.618], [-1.525, 7.922, 6.618], [-1.525, 4.401, 5.5], [-6.099, 7.042, 5.5], [-7.624, 4.401, 5.5], [-4.575, 4.401, 5.5], [-7.624, 9.683, 5.5], [-3.05, 1.761, 5.5], [-3.05, 7.042, 5.5], [-8.149, 11.121, 19.065], [-5.574, 10.265, 19.074], [-10.667, 12.068, 19.066], [-7.61, 8.512, 19.076], [-5.074, 7.627, 19.076], [-10.183, 9.41, 18.964], [-8.589, 13.778, 19.065], [-6.087, 12.872, 18.968], [-11.134, 14.687, 18.966], [-9.136, 12.324, 21.303], [-6.599, 11.435, 21.311], [-11.687, 13.226, 21.323], [-8.643, 9.664, 21.323], [-6.088, 8.802, 21.334], [-11.174, 10.571, 21.312], [-9.637, 14.965, 21.312], [-7.081, 14.082, 21.322], [-12.186, 15.845, 21.291], [-10.153, 13.499, 23.506], [-7.612, 12.619, 23.506], [-5.071, 11.738, 23.506], [-9.645, 10.858, 23.506], [-7.104, 9.978, 23.506], [-4.563, 9.098, 23.506], [-9.137, 8.217, 23.506], [-6.596, 7.337, 23.506], [-4.054, 6.457, 23.506], [-8.12, 11.152, 25.72], [-5.579, 10.271, 25.72], [-10.662, 12.032, 25.72], [-7.612, 8.511, 25.72], [-5.071, 7.63, 25.72], [-10.153, 9.391, 25.72], [-8.629, 13.792, 25.72], [-6.087, 12.912, 25.72], [-11.17, 14.673, 25.72]]}, "structure_relaxed_by_DFT": {"cell_angstrom": [[-1.525, 7.923, 0.0], [-7.624, 2.641, 0.0], [0.0, 0.0, 31.22]], "elements": ["Al", "Al", "Al", "Al", "Al", "Al", "Al", "Ti", "Ti", "Ti", "Ti", "Ti", "Ti", "Ti", "C", "C", "C", "C", "C", "C", "C", "Ti", "Ti", "Ti", "Ti", "Ti", "Ti", "Ti", "Al", "Al", "Al", "Al", "Al", "Al", "Al", "Ti", "Ti", "Ti", "Ti", "Ti", "Ti", "Ti", "C", "C", "C", "C", "C", "C", "C", "Ti", "Ti", "Ti", "Ti", "Ti", "Ti", "Ti", "Ir", "Ir", "Ir", "Ir", "Ir", "Ir", "Ir", "Ir", "Ir", "Ir", "Ir", "Ir", "Ir", "Ir", "Ir", "Ir", "Ir", "Ir", "Ir", "Ir", "Ir", "Ir", "Ir", "Ir", "Ir", "Ir", "Ir", "Ir", "Ir", "Ir", "Ir", "Ir", "Ir", "Ir", "Ir", "Ir"], "positions_angstrom": [[-3.444, 3.597, 16.936], [-8.384, 5.741, 16.92], [-0.775, 0.422, 16.922], [-6.07, 4.389, 16.92], [-1.381, 5.773, 16.937], [-6.093, 8.804, 17.045], [-4.304, 6.473, 16.937], [-1.571, 4.381, 14.591], [-6.104, 7.028, 14.674], [-7.621, 4.399, 14.601], [-4.564, 4.45, 14.59], [-7.629, 9.692, 14.674], [-3.034, 1.76, 14.673], [-3.007, 7.009, 14.591], [-7.621, 7.926, 13.519], [-4.577, 7.919, 13.519], [-6.102, 5.299, 13.466], [-3.048, 5.281, 13.429], [-4.568, 2.636, 13.519], [-1.536, 2.625, 13.466], [0.021, -0.006, 13.466], [-3.059, 3.503, 12.327], [-7.625, 6.172, 12.341], [-1.531, 0.871, 12.341], [-6.086, 3.517, 12.34], [-1.503, 6.159, 12.327], [-6.097, 8.802, 12.37], [-4.581, 6.179, 12.327], [-1.525, 4.401, 10.059], [-6.099, 7.042, 10.059], [-7.624, 4.401, 10.059], [-4.574, 4.401, 10.059], [-7.624, 9.683, 10.059], [-3.049, 1.761, 10.059], [-3.049, 7.042, 10.059], [-3.05, 3.52, 7.792], [-7.624, 6.161, 7.792], [-1.525, 0.88, 7.792], [-6.1, 3.52, 7.792], [-1.525, 6.161, 7.792], [-6.1, 8.802, 7.792], [-4.575, 6.161, 7.792], [-7.624, 7.922, 6.618], [-4.575, 7.922, 6.618], [-6.099, 5.281, 6.618], [-3.05, 5.281, 6.618], [-4.575, 2.641, 6.618], [-1.525, 2.641, 6.618], [-1.525, 7.922, 6.618], [-1.525, 4.401, 5.5], [-6.099, 7.042, 5.5], [-7.624, 4.401, 5.5], [-4.575, 4.401, 5.5], [-7.624, 9.683, 5.5], [-3.05, 1.761, 5.5], [-3.05, 7.042, 5.5], [-8.149, 11.133, 19.041], [-5.574, 10.259, 19.046], [-10.667, 12.061, 19.041], [-7.609, 8.522, 19.046], [-5.087, 7.629, 19.047], [-10.18, 9.41, 18.934], [-8.605, 13.781, 19.038], [-6.101, 12.879, 18.932], [-11.141, 14.681, 18.932], [-9.142, 12.328, 21.258], [-6.602, 11.438, 21.256], [-11.684, 13.221, 21.266], [-8.645, 9.678, 21.266], [-6.092, 8.806, 21.289], [-11.182, 10.571, 21.256], [-9.643, 14.972, 21.256], [-7.097, 14.083, 21.267], [-12.192, 15.848, 21.241], [-10.156, 13.498, 23.455], [-7.614, 12.618, 23.455], [-5.073, 11.738, 23.455], [-9.648, 10.857, 23.455], [-7.106, 9.977, 23.455], [-4.565, 9.097, 23.455], [-9.139, 8.217, 23.455], [-6.598, 7.336, 23.455], [-4.057, 6.456, 23.455], [-8.123, 11.151, 25.669], [-5.582, 10.271, 25.669], [-10.664, 12.031, 25.669], [-7.614, 8.51, 25.669], [-5.073, 7.63, 25.669], [-10.156, 9.39, 25.669], [-8.631, 13.792, 25.669], [-6.09, 12.911, 25.669], [-11.172, 14.672, 25.669]]}, "notes_on_the_results": {"warnings": ["By PET-MAD's energies of known phases, these two would react, by 0.50 eV an atom. This is their contact before any new phase has grown."]}, "run_times": ["search of a film's placings with PET-MAD (92 atoms): 58 s on 16 vCPUs (AMD EPYC).", "r²SCAN+rVV10 relaxation of a slab, 5 runs (36 to 92 atoms): 28 to 649 s each on 16 vCPUs (AMD EPYC, Intel Xeon)."]}